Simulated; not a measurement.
{"what": "The passage of one Pd atom through monolayer 1H-MoS₂ with a vacancy of one Mo and all its six S neighbours.", "series": ["Metals through monolayer 1H-MoS₂ with a vacancy of one Mo and all its six S neighbours (the metal changes)", "Pd through openings in monolayer 1H-MoS₂ (the opening changes)"], "method": "Plane-wave PAW DFT in our DFT code, with a smooth cutoff about 450 eV, Gaussian smearing of 0.01 eV, a dipole correction and a search for lower electronic states at each minimum and top. Structures, and every value that names no other method, are from r²SCAN+rVV10 on Γ alone, at its own lattice constant. The values of HSE06+rVV10, rev-vdW-DF2, RPBE are single points at those structures, and not their own minima or saddles. HSE06's rVV10 has our DFT code's own fitted damping. RPBE has no dispersion. Each value under energies includes the change that r²SCAN+rVV10 gave on a Γ-centred 3×3 k-mesh. The periodic cell is neutral, with one guest, and the sheet free-standing, with no substrate, metal film or field. Energies are static, with no zero-point or thermal terms, and with collinear spin and no spin–orbit coupling.", "search": "The learned potential PET-MAD-S 1.6 proposed the structures: it dropped the atom on up to ten spots of each face (or of one, where they're alike) and put it at 16 random places in the sheet, all within 3.8 Å of the defect's middle. The minima and tops given here were then relaxed in r²SCAN+rVV10, with every atom free and the cell fixed, the tops by a climbing elastic band. The atom was also dropped into the widest channel in r²SCAN+rVV10 itself. The path is the lowest over all those hops, which may be joined through copies by symmetry. Hops that looked far lower than the highest weren't climbed. No path was tried on which the atom stays behind in place of one of the sheet's, so a lower route may exist.", "lab_check": "The barriers are unchecked, as we found no measured one for a metal's passage through a known opening. Against related measurements, mostly on supported sheets or bulk crystals, r²SCAN+rVV10 missed two of our marks. Taking a top under the free atom's energy plus 0.3 eV as passable, it gave 4 of 5 reported outcomes (3 of them inferred with DFT's help), but not the only one that was blocked, Au at bilayer silica. For K on graphene it gave a binding 46% (0.46 eV) stronger, and a height just over 7% lower, than those on graphite, against marks of 25% and 7%. It met our marks on 6 bond lengths in graphene's holes (1.2% off on average; 4 are EXAFS fits of N-doped carbon powders) and on adatoms' sites and magnetism (5 of 6 right, but not Co's site).", "known_errors": "The search can miss a lower path or minimum. A second one, with other random starts and twice the effort, moved 5 of 58 random cases' barriers by over 0.1 eV: one down by 0.4 eV (53%), and four up by 8 to 14%. Another learned potential led DFT to a barrier over 0.1 eV lower in 2 of 27 (by 4 to 5%), and to such a deeper minimum in 1 of 28 (by 7% of its binding). Cells about twice as large moved 10 barriers by 0.05 eV on average (1.5% of their mean, but 45% of the smallest), and their binding energies by up to 7%, though the cases that depend most on the k-mesh weren't among them. In 4 cases VASP, on the same structures, differed by up to 0.02 eV in the barrier (at most 8%) and up to 0.13 eV in the binding energy (29% of that one).", "definitions": "A minimum counts if the guest has pulled none of the sheet's atoms from its place and lies within 4.6 Å of the defect's axis, or else only where no other was found. A landing is the lowest such one that an atom dropped from that side relaxed into, which can lie within the sheet, or at which the proposed paths stopped at over 2.1 Å from the middle on that side, if the way from there has the same top. A barrier is the path's top over that landing, so it leaves out the energy to get away again afterwards. The binding energy is the free atom's and the empty sheet's, less that of the deepest minimum that counts, which needn't lie on the path. A height is over the sheet's middle plane, as that lies about the atom. The solid metal is fcc Pd.", "empty_sheet": {"cell": "Mo26S48", "unstrained_lattice_constant_A": 3.172, "faces_are_alike": true, "widest_straight_channel_radius_to_the_nuclei_A": 3.09, "cell_moment_muB": {"r²SCAN+rVV10": 6.0, "HSE06+rVV10": 6.0, "rev-vdW-DF2": 6.0, "RPBE": 6.0}, "highest_filled_and_lowest_empty_level_from_the_upper_vacuum_eV": {"r²SCAN+rVV10": [-5.71, -5.42], "HSE06+rVV10": [-6.04, -5.33]}, "about": "This is the lowest form that was found from starts near the plain cut. One whose atoms have hopped to other sites could be lower.", "largest_move_as_the_opening_relaxed_A": 0.31}, "free_atom_moment_muB": {"r²SCAN+rVV10": 0.0, "HSE06+rVV10": 0.0, "rev-vdW-DF2": 0.0, "RPBE": 0.0}, "outcome": "From above the atom relaxes as far as it does from below, so no barrier was found on the way in. What holds it back is the depth of its minimum. In r²SCAN+rVV10 the opening holds the atom 3.1 eV more tightly than the perfect sheet does, so getting away costs more than passing.", "energies": {"barrier_from_above_eV": {"r²SCAN+rVV10": 0.0}, "binding_energy_eV": {"r²SCAN+rVV10": 5.75, "HSE06+rVV10": 4.96, "rev-vdW-DF2": 5.65, "RPBE": 4.73}, "deepest_minimum_over_the_solid_metal_eV": {"r²SCAN+rVV10": -1.31}, "deepest_minimum_over_an_adatom_on_the_perfect_sheet_eV": {"r²SCAN+rVV10": -3.1, "HSE06+rVV10": -2.8, "rev-vdW-DF2": -3.3, "RPBE": -3.21}}, "agreement": {"binding_energy": "The 4 functionals span 1.02 eV (18% of r²SCAN+rVV10's value), and agree on the sign."}, "landing_from_above": {"height_A": 0.0, "nearest_neighbours_A": {"Mo": [2.9, 2.9, 2.98, 2.99, 3.03, 3.03]}, "guest_hirshfeld_moment_muB": 0.0, "guest_bader_charge_e": -0.54, "largest_move_of_a_sheet_atom_A": 0.23, "cell_moment_muB": {"r²SCAN+rVV10": 0.0, "HSE06+rVV10": 0.0, "rev-vdW-DF2": 2.0, "RPBE": 0.0}, "highest_filled_and_lowest_empty_level_from_the_upper_vacuum_eV": {"r²SCAN+rVV10": [-5.85, -5.51], "HSE06+rVV10": [-6.18, -5.41]}}, "structures": {"about": "Cartesian positions in Å, from r²SCAN+rVV10, of the guest and of 24 of the sheet's atoms about its way.", "cell": [[14.276, 8.242, 0.0], [-14.276, 8.242, 0.0], [0.0, 0.0, 17.0]], "empty": ["Mo 3.09 -0.19 0.00", "S 4.68 -0.92 1.57", "S 4.68 -0.92 -1.57", "S -2.93 1.67 1.52", "S -2.93 1.67 -1.52", "Mo -1.41 2.75 0.00", "S -1.55 4.52 1.56", "S -1.55 4.52 -1.56", "Mo 1.41 2.75 0.00", "S 2.93 1.67 1.52", "S 2.93 1.67 -1.52", "S 1.55 4.52 1.56", "S 1.55 4.52 -1.56", "Mo -1.73 -2.60 0.00", "S 0.00 -3.36 1.51", "S 0.00 -3.36 -1.51", "Mo 1.73 -2.60 0.00", "S 3.16 -3.60 1.57", "S 3.16 -3.60 -1.57", "S -3.16 -3.60 1.57", "S -3.16 -3.60 -1.57", "S -4.68 -0.92 1.57", "S -4.68 -0.92 -1.56", "Mo -3.09 -0.19 0.00"], "landing_from_above": ["Pd -0.06 -0.03 0.00", "Mo 2.97 -0.09 0.00", "S 4.62 -0.89 1.54", "S 4.62 -0.89 -1.54", "S -2.99 1.74 1.56", "S -2.99 1.73 -1.55", "Mo -1.44 2.61 0.00", "S -1.55 4.45 1.54", "S -1.55 4.45 -1.54", "Mo 1.41 2.62 0.00", "S 2.96 1.71 1.55", "S 2.96 1.71 -1.55", "S 1.54 4.45 1.54", "S 1.54 4.45 -1.54", "Mo -1.50 -2.55 0.00", "S 0.01 -3.46 1.55", "S 0.01 -3.46 -1.56", "Mo 1.54 -2.56 0.00", "S 3.08 -3.57 1.54", "S 3.08 -3.57 -1.54", "S -3.06 -3.56 1.53", "S -3.06 -3.56 -1.53", "S -4.61 -0.87 1.53", "S -4.61 -0.87 -1.53", "Mo -2.96 -0.03 0.00"]}, "run_times": ["relaxation with r²SCAN+rVV10 in our DFT code (3 atoms): 6 s on 8 vCPUs (AMD EPYC).", "starting structures, relaxed by the learned potential PET-MAD-S 1.6 (74 atoms): 49 s on 4 vCPUs (AMD EPYC).", "r²SCAN+rVV10 relaxations in our DFT code, with searches for lower electronic states, 22 runs (74 to 75 atoms): 299 to 1,800 s each on 16 vCPUs (AMD EPYC).", "a search for resting places and paths, by the learned potential PET-MAD-S 1.6 (75 atoms): 157 s on 8 vCPUs (AMD EPYC).", "single points in our DFT code, with searches for lower electronic states, by r²SCAN+rVV10, rev-vdW-DF2, RPBE, 3 runs (1 to 75 atoms): 143 to 1,635 s each on 16 vCPUs (AMD EPYC).", "HSE06+rVV10 single point in our DFT code, started from r²SCAN+rVV10's, with searches for lower electronic states, 3 runs (1 to 75 atoms): 25 to 161 s each on one H200.", "r²SCAN+rVV10 relaxation of the solid metal in our DFT code (1 atoms): 8 s on 8 vCPUs (AMD EPYC)."]}